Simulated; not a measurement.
{"formula": "SnPO3F", "space_group": "P2_1/c", "property": "point defect", "of": {"defect": "interstitial Sn"}, "method": {"name": "DD-RSH-CAM supercell at one k-point, with the atoms held where r²SCAN+rVV10 left them after a search in PBEsol, and corrected for its size", "program": "VASP 6.6.1, with our DFT code for the band gap and the permittivities, and pydefect 0.10.1 for the correction", "known_error": "This sort of defect wasn't checked systematically, but donors' levels deeper than 0.1 eV were 0.4 eV from measured ones on average, and anion vacancies' 0.2 eV."}, "notes": ["Charges from +4 to −2 were calculated, in a supercell of 96 atoms whose images lie 10.3 Å apart. There, at one mean-value k-point, away from Γ, VASP relaxed 28 defect structures with PBEsol, and then, with r²SCAN+rVV10, the best at each charge that the defect held. A relaxation stops, often at its first step in the second functional, once it is predicted to gain under 4 meV more in the first or 8 meV in the second, and that gain is counted. One that runs out of steps may have up to 50 meV left. The size correction (after Kumagai and Oba) uses a static permittivity of 7.8 to 8.9 by axis.", "VASP then ran DD-RSH-CAM on seven of the defect's structures and on the perfect cell, with the atoms held. Those are the states that were stable in r²SCAN or might become so, and the hybrid hasn't tested any other charge. The valence-band top is the perfect cell's highest level, moved by r²SCAN's step from its k-point to the true top, and the gap of 5.9 eV is DD-RSH-CAM's by our DFT code. These values leave out spin–orbit coupling, which narrows the ground state's gap by 0.02 eV. DD-RSH-CAM's share of exact exchange falls from 100% at short range to 32% at long range, which is the inverse of the crystal's electronic permittivity, and is half way between at 0.4 Å.", "The remaining notes are on the crystal's structure and ground state.", "The gap in r²SCAN+rVV10 is typically 20 to 30% too narrow, by our tests."], "caution": "Some of these results are doubtful; see the notes after them.", "structure": {"cell": {"a": 4.623, "b": 12.443, "c": 6.099, "beta": 98.1}, "sites": [["Sn", "4e", 0.0289, 0.1249, 0.2655], ["P", "4e", 0.4029, 0.6483, 0.8419], ["O", "4e", 0.2132, 0.7302, 0.7071], ["O", "4e", 0.2401, 0.5752, 0.9829], ["O", "4e", 0.3138, 0.1948, 0.5387], ["F", "4e", 0.4998, 0.5718, 0.6614]], "relaxed_in": "r²SCAN+rVV10", "starting_structure": "a calculated one from the Materials Project"}, "values": {"host_band_gap_eV": 5.89, "stable_charges": [4, 2, 0, -1, -2], "transition_levels": [{"charges": "+4/+2", "above_valence_band_eV": 1.51, "below_conduction_band_eV": 4.38}, {"charges": "+2/0", "above_valence_band_eV": 3.22, "below_conduction_band_eV": 2.67}, {"charges": "0/-1", "above_valence_band_eV": 3.93, "below_conduction_band_eV": 1.95}, {"charges": "-1/-2", "above_valence_band_eV": 4.52, "below_conduction_band_eV": 1.37}]}, "ground_state": {"method": "r²SCAN+rVV10", "program": "our DFT code", "energy_above_hull_meV_per_atom": 0, "magnetic_order": "none"}, "notes_on_the_results": {"notes": ["As the Fermi level rises through the gap, the defect's charge goes from +4 to +2, then 0, then −1, then −2. (+4/+2) lies 1.51 eV above the valence-band top and 4.38 eV below the conduction-band bottom. It takes more than one electron at once (negative U), and there the charge +3 lies 0.58 eV higher. (+2/0) lies 3.22 eV above the valence-band top and 2.67 eV below the conduction-band bottom. It takes more than one electron at once (negative U), and there the charge +1 lies 0.93 eV higher. (0/−1) lies 3.93 eV above the valence-band top and 1.95 eV below the conduction-band bottom. (−1/−2) lies 4.52 eV above the valence-band top and 1.37 eV below the conduction-band bottom.", "Counting from the valence-band top, the study from r²SCAN+rVV10's energies, in HSE06's gap of 4.5 eV, has (+4/+2) at 0.55 eV; (+2/0) at 2.12 eV; (0/−1) at 2.95 eV; (−1/−2) at 3.53 eV. That puts (+4/+2) 3.91 eV, (+2/0) 2.33 eV, (0/−1) 1.51 eV and (−1/−2) 0.92 eV below HSE06's conduction-band bottom.", "At a charge of +2, it has 3 O at 2.16 to 2.25 Å and 1 F at 2.51 Å, and one Sn atom has moved 1.0 Å away from it. At a charge of 0, it has 1 F at 2.10 Å and 1 P at 2.53 Å, and one F atom has moved 1.8 Å off its site. At a charge of +4, it has 3 O at 2.14 to 2.31 Å, and one F atom has moved 2.3 Å away from it. At a charge of −1, with one unpaired electron and 71% of the atoms' spin on two Sn, it has 2 F at 2.15 to 2.60 Å, 1 P at 2.51 Å and 1 O at 2.59 Å, and one F atom has moved 1.8 Å away from it. At a charge of −2, it has 2 F at 2.20 to 2.56 Å, 1 P at 2.53 Å and 1 O at 2.59 Å, and one F atom has moved 1.8 Å off its site.", "At a charge of +4, DD-RSH-CAM leaves a force of 2.3 eV/Å, net of any in the perfect cell, on an atom, so that state might gain up to some tenths of an eV by relaxing.", "Each charge's spin was chosen at a k-point that splits degenerate levels, and in PBEsol unless another came close there, so a higher one may be the true one. Only its likeliest places were calculated, so a lower one may have been missed. At a charge of +4 it has pushed one F so far that it may have taken that atom's site, and left that atom as the interstitial. The two may then cost less apart. Only the nearest neighbours are listed, so longer bonds may be left out.", "In the study in r²SCAN, the last hole at a charge of +4 is bound hardly more deeply, if at all, than one that traps itself in the perfect crystal, which gains 0.72 eV with its self-interaction avoided. So it may belong or pass to the host, and that charge may not be stable. In our tests on nine oxides of Zn, Cd or main-group metals, DD-RSH-CAM's gap was always wider than the measured one, by 0.7 eV on average. So this gap may be too wide, and levels may lie nearer one edge or both than is given."]}, "run_times": {"this_property": ["Our DFT code, r²SCAN DFPT permittivity and Born charges with their ground state (24 atoms, 24 k-points, further k-points of its own for the field's response): 15 s on 16 vCPUs (AMD EPYC).", "Our DFT code, RPA@r²SCAN dielectric matrix at one q-point with its ground state (24 atoms, 3 k-points, 1,449 empty bands, 150 eV screening cutoff): 50 s on 16 vCPUs (AMD EPYC).", "Our DFT code, DD-RSH-CAM single point (24 atoms, 18 k-points): 1.8 min on 16 vCPUs (AMD EPYC).", "Our DFT code, DD-RSH-CAM's screened stand-in single point with band energies (24 atoms, 18 k-points, bands at 1 k-point): 86 s on 16 vCPUs (AMD EPYC).", "Our DFT code, r²SCAN single point (24 atoms, 24 k-points): 14 s on 4 vCPUs (AMD EPYC).", "Our DFT code, r²SCAN single point (24 atoms, 112 k-points): 11 s on 16 vCPUs (AMD EPYC).", "Our DFT code, r²SCAN single point with band energies, 3 runs (24 atoms): from 7 s (24 k-points, bands at 24 k-points) to 13 s (56 k-points, bands at 4 k-points) on 16 vCPUs (AMD EPYC), summing to 33 s.", "Our DFT code, HSE06 single point with band energies (24 atoms, 18 k-points, bands at 1 k-point): 2.1 min on 16 vCPUs (AMD EPYC).", "Our DFT code, r²SCAN DFPT Γ-point phonons, permittivity and Born charges with their ground state (24 atoms, 24 k-points, further k-points of its own for the field's response): 65 s on 16 vCPUs (AMD EPYC).", "pydefect, finite-size charge corrections, 34 runs: 2 to 4 s each on 4 vCPUs (AMD EPYC), summing to 99 s.", "Its runs, timed or not, include those on the perfect crystal, and the semilocal search for the defect's structures."]}}